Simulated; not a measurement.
{"formula": "NaTlHgF6", "space_group": "P4_2nm", "property": "effective masses", "method": {"name": "r²SCAN without spin–orbit coupling or phonons, as the bare bands' conductivity masses, averaged over each edge's carriers at 300 K", "program": "The DFT code and BoltzTraP2 26.3.1", "known_error": "In our tests against HSE06 with spin–orbit coupling, r²SCAN's mean masses were 8% off for the electrons of 12 semiconductors and 13% off for the holes of nine, which were mostly too light."}, "notes": ["A carrier's mass is the harmonic mean over directions.", "The distance to the next band is the least at one k-point, among the states within 0.1 eV of the edge.", "Spin–orbit coupling on its heavy atoms can change the masses markedly.", "Values are capped at 50 mₑ. A heavier mass is only rough, and the interpolation's noise can make it far too light.", "Coordinates of k are in the reciprocal axes of the conventional cell.", "The remaining notes are on the crystal's structure and ground state.", "The gap of a halide in r²SCAN is typically 25 to 35% too narrow, by our tests.", "With spin–orbit coupling a gap in r²SCAN is usually too narrow, so it needn't be nearer the real one than the gap without."], "structure": {"cell": {"a": 5.143, "c": 10.678}, "sites": [["Na", "2a", 0, 0, 0], ["Tl", "2a", 0, 0, 0.3343], ["Hg", "2a", 0, 0, 0.666], ["F", "4c", 0.1888, 0.1888, 0.1751], ["F", "4c", 0.1912, 0.1912, 0.4914], ["F", "4c", 0.2019, 0.2019, 0.8343]], "relaxed_in": "r²SCAN", "starting_structure": "a calculated one from the Alexandria database"}, "values": {"electron_mass_mₑ": 0.51, "electron_masses_by_direction_mₑ": {"in the ab plane": 0.52, "along c": 0.49}, "electron_density_of_states_mass_mₑ": 0.5, "effective_density_of_conduction_states_at_300_K_per_cm3": 9e+18, "conduction_bottom_at": "Γ", "distance_to_the_next_conduction_band_eV": 1.14, "hole_mass_mₑ": 2.9, "hole_masses_by_direction_mₑ": {"in the ab plane": 2.0, "along c": "over 50"}, "hole_density_of_states_mass_mₑ": 13, "effective_density_of_valence_states_at_300_K_per_cm3": 1.2e+21, "valence_top_at": "near k = (0.23, 0.23, 0)", "distance_to_the_next_valence_band_eV": 0.0}, "ground_state": {"method": "r²SCAN", "program": "dft", "energy_above_hull_meV_per_atom": 29, "magnetic_order": "none"}, "notes_on_the_results": {"notes": ["Holes, whose edge lies at a point near k = (0.23, 0.23, 0): 1.98 mₑ in the ab plane and 50 along c, with a harmonic mean of 2.91. Their density-of-states mass, with all bands and valleys, is 13.3 mₑ. At the edge's own wavevector, the next band lies 0.28 eV lower. Among the states within 0.1 eV of the edge, that vertical distance falls to zero."]}, "run_times": {"this_property": ["r²SCAN single point with band energies, 2 runs (18 atoms, 75 k-points): 27 s (bands at 1 k-point) and 31 s (bands at 30 k-points) on 4 vCPUs (Intel Xeon).", "r²SCAN single point with band energies, 5 runs (18 atoms, 75 k-points): from 16 s (bands at 46 k-points) to 76 s (bands at 320 k-points) on 16 vCPUs, summing to 3.0 min.", "BoltzTraP2, band interpolation and Boltzmann transport (18 atoms, 5 bands, 455 irreducible k-points): 9 s on 4 vCPUs (AMD EPYC).", "Together these used 53 vCPU-minutes."]}}